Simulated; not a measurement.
{"formula": "C13H13NO2", "space_group": "Cc", "property": "electric field gradients and quadrupole couplings", "method": {"name": "r²SCAN+rVV10", "program": "dft", "known_error": "In our tests on 74 crystals, 83 quadrupole couplings of various elements lay typically 10% from the measured ones, and within 25% four times in five, though small ones can be far off."}, "notes": ["The gradients are for atoms at rest. Vzz is the tensor's principal value of largest size. A coupling is the size of eQVzz/h, for the isotope's tabulated quadrupole moment Q (Stone, IAEA, INDC(NDS)-0833, 2021). A site's number counts its element's sites in the structure's order.", "Our tests had no ²H, and no ¹⁴N in a molecule. Where water or a CH₃, NH₃ or NH₄ group turns, a measured coupling is an average, and can be far smaller.", "The remaining notes are on the crystal's structure and ground state.", "In a crystal of molecules, the gap in r²SCAN+rVV10 was typically 35 to 45% narrower than by G₀W₀ in our tests."], "structure": {"cell": {"a": 7.069, "b": 16.252, "c": 8.561, "beta": 101.01}, "sites": [["C", "4a", 0, 0.0382, 0], ["C", "4a", 0.0105, 0.1872, 0.7966], ["C", "4a", 0.0345, 0.4048, 0.9088], ["C", "4a", 0.1502, 0.1199, 0.2715], ["C", "4a", 0.1884, 0.1605, 0.9134], ["C", "4a", 0.1964, 0.0769, 0.0035], ["C", "4a", 0.2146, 0.1378, 0.4319], ["C", "4a", 0.2288, 0.3639, 0.4383], ["C", "4a", 0.2782, 0.0901, 0.1779], ["C", "4a", 0.3067, 0.323, 0.3052], ["C", "4a", 0.4066, 0.1251, 0.5005], ["C", "4a", 0.451, 0.357, 0.6921], ["C", "4a", 0.4703, 0.0777, 0.248], ["H", "4a", 0.014, 0.016, 0.5768], ["H", "4a", 0.043, 0.2403, 0.7286], ["H", "4a", 0.0709, 0.4449, 0.6767], ["H", "4a", 0.1129, 0.162, 0.5004], ["H", "4a", 0.1238, 0.4112, 0.3887], ["H", "4a", 0.1851, 0.4127, 0.9627], ["H", "4a", 0.1543, 0.3175, 0.4961], ["H", "4a", 0.2208, 0.2115, 0.9983], ["H", "4a", 0.2069, 0.2781, 0.2413], ["H", "4a", 0.2873, 0.0339, 0.9531], ["H", "4a", 0.3064, 0.1624, 0.8478], ["H", "4a", 0.4566, 0.1395, 0.625], ["H", "4a", 0.4298, 0.4801, 0.3808], ["O", "4a", 0.3642, 0.2998, 0.7415], ["O", "4a", 0.3938, 0.3739, 0.1998], ["N", "4a", 0.3779, 0.4005, 0.5578]], "relaxed_in": "r²SCAN+rVV10", "starting_structure": "a measured one from the Crystallography Open Database"}, "values": {"sites": {"C1": {"Vzz_1e21_V_per_m2": 3.15, "asymmetry": 0.38}, "C2": {"Vzz_1e21_V_per_m2": 3.75, "asymmetry": 0.33}, "C3": {"Vzz_1e21_V_per_m2": 3.49, "asymmetry": 0.02}, "C4": {"Vzz_1e21_V_per_m2": 2.03, "asymmetry": 0.59}, "C5": {"Vzz_1e21_V_per_m2": 1.01, "asymmetry": 0.74}, "C6": {"Vzz_1e21_V_per_m2": -0.85, "asymmetry": 0.75}, "C7": {"Vzz_1e21_V_per_m2": 3.32, "asymmetry": 0.1}, "C8": {"Vzz_1e21_V_per_m2": 2.75, "asymmetry": 0.48}, "C9": {"Vzz_1e21_V_per_m2": 3.15, "asymmetry": 0.22}, "C10": {"Vzz_1e21_V_per_m2": 3.75, "asymmetry": 0.21}, "C11": {"Vzz_1e21_V_per_m2": 2.83, "asymmetry": 0.12}, "C12": {"Vzz_1e21_V_per_m2": 3.22, "asymmetry": 0.49}, "C13": {"Vzz_1e21_V_per_m2": 2.72, "asymmetry": 0.15}, "H1": {"Vzz_1e21_V_per_m2": 2.63, "asymmetry": 0.04, "isotope": "2H", "quadrupole_coupling_size_MHz": 0.182, "highest_NQR_line_MHz": 0.138}, "H2": {"Vzz_1e21_V_per_m2": 2.67, "asymmetry": 0.06, "isotope": "2H", "quadrupole_coupling_size_MHz": 0.185, "highest_NQR_line_MHz": 0.141}, "H3": {"Vzz_1e21_V_per_m2": 2.84, "asymmetry": 0.07, "isotope": "2H", "quadrupole_coupling_size_MHz": 0.196, "highest_NQR_line_MHz": 0.151}, "H4": {"Vzz_1e21_V_per_m2": 2.84, "asymmetry": 0.04, "isotope": "2H", "quadrupole_coupling_size_MHz": 0.196, "highest_NQR_line_MHz": 0.149}, "H5": {"Vzz_1e21_V_per_m2": 2.64, "asymmetry": 0.07, "isotope": "2H", "quadrupole_coupling_size_MHz": 0.183, "highest_NQR_line_MHz": 0.14}, "H6": {"Vzz_1e21_V_per_m2": 2.82, "asymmetry": 0.05, "isotope": "2H", "quadrupole_coupling_size_MHz": 0.195, "highest_NQR_line_MHz": 0.149}, "H7": {"Vzz_1e21_V_per_m2": 2.7, "asymmetry": 0.04, "isotope": "2H", "quadrupole_coupling_size_MHz": 0.187, "highest_NQR_line_MHz": 0.142}, "H8": {"Vzz_1e21_V_per_m2": 2.71, "asymmetry": 0.05, "isotope": "2H", "quadrupole_coupling_size_MHz": 0.187, "highest_NQR_line_MHz": 0.143}, "H9": {"Vzz_1e21_V_per_m2": 2.73, "asymmetry": 0.07, "isotope": "2H", "quadrupole_coupling_size_MHz": 0.189, "highest_NQR_line_MHz": 0.145}, "H10": {"Vzz_1e21_V_per_m2": 2.71, "asymmetry": 0.01, "isotope": "2H", "quadrupole_coupling_size_MHz": 0.187, "highest_NQR_line_MHz": 0.141}, "H11": {"Vzz_1e21_V_per_m2": 2.77, "asymmetry": 0.05, "isotope": "2H", "quadrupole_coupling_size_MHz": 0.192, "highest_NQR_line_MHz": 0.146}, "H12": {"Vzz_1e21_V_per_m2": 2.94, "asymmetry": 0.06, "isotope": "2H", "quadrupole_coupling_size_MHz": 0.203, "highest_NQR_line_MHz": 0.156}, "H13": {"Vzz_1e21_V_per_m2": 2.73, "asymmetry": 0.08, "isotope": "2H", "quadrupole_coupling_size_MHz": 0.189, "highest_NQR_line_MHz": 0.146}, "O1": {"Vzz_1e21_V_per_m2": -14.6, "asymmetry": 0.25, "isotope": "17O", "quadrupole_coupling_size_MHz": 9.05, "highest_NQR_line_MHz": 2.68}, "O2": {"Vzz_1e21_V_per_m2": -20.5, "asymmetry": 0.29, "isotope": "17O", "quadrupole_coupling_size_MHz": 12.7, "highest_NQR_line_MHz": 3.75}, "N": {"Vzz_1e21_V_per_m2": -8.91, "asymmetry": 0.08, "Vzz_axis": "at 81° to its shortest bond (to C)", "isotope": "14N", "quadrupole_coupling_size_MHz": 4.4, "highest_NQR_line_MHz": 3.39}}}, "ground_state": {"method": "r²SCAN+rVV10", "program": "dft", "energy_above_hull_meV_per_atom": 212, "magnetic_order": "none"}, "notes_on_the_results": {"notes": ["Among the atoms of N, Vzz lies along 2 different directions.", "By Löwdin's projections, N's p orbital along the axis of Vzz holds 1.60 electrons, and the two across it 1.17 each on average. These counts move charge from anions to cations, so they compare only between sites with like neighbours, and to about 0.03 electron. In our tests such counts followed large changes of a gradient, but not always those of about 10%."]}, "run_times": {"this_property": ["r²SCAN+rVV10 single point with electric field gradients (58 atoms, 96 k-points): 37 s on 16 vCPUs (Intel Xeon).", "r²SCAN+rVV10 single point (58 atoms, 96 k-points): 51 s on 16 vCPUs (Intel Xeon).", "Together these used 23 vCPU-minutes."]}}